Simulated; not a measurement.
{"formula": "Sr3Mg2Sn9", "space_group": "Immm", "property": "electric field gradients and quadrupole couplings", "method": {"name": "r²SCAN", "program": "dft", "known_error": "In our tests on 74 crystals, 83 quadrupole couplings of various elements lay typically 10% from the measured ones, and within 25% four times in five, though small ones can be far off."}, "notes": ["The gradients are for atoms at rest. Vzz is the tensor's principal value of largest size. A coupling is the size of eQVzz/h, for the isotope's tabulated quadrupole moment Q (Stone, IAEA, INDC(NDS)-0833, 2021). A site's number counts its element's sites in the structure's order.", "Spin–orbit coupling is left out, which can move the gradients at and beside Sn. In our tests it moved some heavy elements' by next to nothing, and Bi's in Bi₂Se₃ by over half.", "The remaining notes are on the crystal's structure and ground state.", "r²SCAN puts grey tin, the reference for Sn, about 0.1 eV per atom too far below white tin, the metal (against the real difference in Mehl et al., arXiv:2010.07168). So a metal's formation energy can be about 0.1 eV too high for each Sn atom, as our fit to measured intermetallics also finds, with a wide scatter. That changes its energy above the hull only where elemental Sn is a competing phase."], "caution": "Some of these results are doubtful; see the notes after them.", "values": {"sites": {"Sr1": {"Vzz_1e21_V_per_m2": 1.97, "asymmetry": 0.83, "isotope": "87Sr", "quadrupole_coupling_size_MHz": 14.5, "highest_NQR_line_MHz": 2.28}, "Sr2": {"Vzz_1e21_V_per_m2": 1.23, "asymmetry": 0.73, "isotope": "87Sr", "quadrupole_coupling_size_MHz": 9.05, "highest_NQR_line_MHz": 1.44}, "Mg": {"Vzz_1e21_V_per_m2": 0.35, "asymmetry": 0.44, "Vzz_axis": "along b", "isotope": "25Mg", "quadrupole_coupling_size_MHz": 1.66, "highest_NQR_line_MHz": 0.482}, "Sn1": {"Vzz_1e21_V_per_m2": 17.0, "asymmetry": 0.91}, "Sn2": {"Vzz_1e21_V_per_m2": -8.01, "asymmetry": 0.33}, "Sn3": {"Vzz_1e21_V_per_m2": 10.4, "asymmetry": 0.4}}}, "structure": {"cell": {"a": 4.53, "b": 12.254, "c": 14.774}, "sites": [["Sr", "2a", 0, 0, 0], ["Sr", "4i", 0, 0, 0.3074], ["Mg", "4h", 0, 0.1989, 0.5], ["Sn", "2d", 0.5, 0, 0.5], ["Sn", "8l", 0, 0.2937, 0.14], ["Sn", "8l", 0, 0.369, 0.3469]], "relaxed_in": "r²SCAN", "starting_structure": "a calculated one from the Alexandria database"}, "ground_state": {"method": "r²SCAN", "program": "dft", "energy_above_hull_meV_per_atom": 117, "magnetic_order": "none"}, "notes_on_the_results": {"notes": ["At Sr1, Sr2, Sn1, Sn2 and Sn3, a coarser mesh of k-points may change the gradient by up to a quarter, or by 0.04 × 10²¹ V/m² where it is small.", "Where the asymmetry is near 1, Vzz's sign and axis say little."]}, "run_times": {"this_property": ["r²SCAN single point with electric field gradients, 2 runs (14 atoms): 13 s (288 k-points) and 28 s (576 k-points) on 16 vCPUs (AMD EPYC)."]}}